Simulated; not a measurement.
{"formula": "NaLa4Se5", "space_group": "I4/m", "property": "orbital make-up of the electronic states", "method": {"name": "r²SCAN+rVV10, with Löwdin's projections of the states", "program": "our DFT code", "known_error": "In our tests on 61 crystals, our DFT code and VASP agreed within 0.05 eV on a centre and 1 point on a share nine times in ten, but another choice of orbitals often changes a share by 10 to 60% of itself, and typically moves a centre by 0.1 eV, or by 0.3 for an early metal's d and 0.7 for a metal's p."}, "notes": ["Our DFT code projects the states on free atoms' orbitals, made orthogonal by Löwdin's method, and our own script averages over energy, so counts and shares are approximate.", "A shell's centre is the mean energy of the middle 80% of its filled states, over all its element's atoms, and its marks are the means around their 10% and 90% points. Its count includes its share of the bonds, so a formally empty shell has one too.", "Energies are from the Fermi level, and states are counted down to −12 eV, or −17 for La 5d and Se 4p. A shell may have gaps between its marks, so its centre is a mean and needn't be a level. Weight in a distant band can pull a mark far out, and the centre too.", "Densities of states are of both spins, and are converged to about 5%, except beside narrow peaks and in dips. Those at the Fermi level are averaged over about 0.1 eV, so beside a steep edge they take in its tail.", "The rest of the states lies in shells that aren't named, such as most elements' outer s, or in no orbital, as between the atoms. Most metals' empty p shells aren't projected on, so their neighbours' counts and shares take in part of that weight.", "The d shell of La is wide enough to take in part of the neighbours' states, so its weight in the filled states and at the Fermi level can be too high.", "The f shell of La is empty in the free atom, so its count is mixed in from other states, and its weight in the filled states and at the Fermi level depends much on the projection.", "These states are calculated without spin–orbit coupling, which would split Se 4p."], "structure": {"cell": {"a": 9.588, "c": 6.053}, "sites": [["Na", "2a", 0, 0, 0], ["La", "8h", 0.2001, 0.3988, 0], ["Se", "2b", 0, 0, 0.5], ["Se", "8h", 0.0977, 0.7038, 0]], "relaxed_in": "r²SCAN+rVV10", "starting_structure": "a calculated one from the Alexandria database"}, "values": {"filled_shells": {"La 5d": {"electrons_per_atom": 2.1, "centre_eV": null, "lower_mark_eV": null, "upper_mark_eV": -0.3}, "La 4f": {"electrons_per_atom": 0.2, "centre_eV": -2.71, "lower_mark_eV": -4.5, "upper_mark_eV": -0.2}, "Se 4p": {"electrons_per_atom": 4.6, "centre_eV": -4.13, "lower_mark_eV": -5.1, "upper_mark_eV": -3.3}}, "states_at_the_fermi_level_per_eV_per_atom": 0.4, "mean_states_per_eV_per_atom_in_ranges_from_the_fermi_level": {"−1.5 to 0 eV": 0.2, "−0.3 to 0 eV": 0.37, "0 to 0.3 eV": 0.44, "0 to 1.5 eV": 1.25}, "shares_at_the_fermi_level_percent": {"La 5d": 74, "La 4f": 14, "Se 4p": 6, "the rest": 5}, "states_at_the_fermi_level_per_eV_per_atom_of_its_element": {"La 5d": 0.75, "La 4f": 0.15, "Se 4p": 0.051}}, "ground_state": {"method": "r²SCAN+rVV10", "program": "our DFT code", "energy_above_hull_meV_per_atom": 12, "magnetic_order": "none"}, "notes_on_the_results": {"notes": ["Part of La 5d lies far down, among the s bands, which pull its lower mark down to −9.8 eV, and can pull its centre too, which comes out at −3.47 eV, so neither is given as a value.", "Within 1.5 eV of the Fermi level the density of states, per eV and atom and averaged over about 0.1 eV, is highest (6.39) at the upper end of that range. Unaveraged, it is under 0.002, as in a gap or a very light band, from about −2.98 to −1.28 eV."]}, "run_times": {"this_property": ["Our DFT code, r²SCAN+rVV10 single point with density of states (10 atoms, 7×7×7 k-mesh, 13×13×13 k-mesh for the density of states): 57 s on 16 vCPUs (Intel Xeon)."]}}